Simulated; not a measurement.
{"formula": "Sr3CePu2N6", "space_group": "C2/m", "property": "relaxed structure and formation energy", "method": {"name": "r²SCAN", "program": "dft", "known_error": "On compounds of Pa to Cm in our tests, with or without rVV10, it missed over 50 measured formation enthalpies by 0.07 to 0.08 eV per atom and 147 volumes by 2.2% on average."}, "notes": ["A learned potential took the relaxation's first steps, and DFT finished it. No distortion of lower symmetry was looked for, except any that an order of spins or orbitals brings, so the crystal may be unstable against one.", "The values with spin–orbit coupling rest on a further run, with no atom moved and the spins started along c. All the others leave it out. With Pa to Cm we haven't tested the coupling's effect on the formation energy against measurement, and it can differ much between functionals and between programs.", "The hull is built from a list of measured and predicted phases of these elements, in the same method. Most of those were relaxed by a learned potential and then loosely by DFT, which in a few left the potential's cell as it was.", "In our tests the cohesive energies of Th to Cm missed by up to 1 eV per atom.", "The density takes Pu's mass number as 244.", "A label such as Sr1 counts that element's sites, in the structure's order.", "The formation energy is relative to fcc Sr (ferromagnetic in r²SCAN, unlike the real metal; the moments lower that metal by about 8 meV per Sr atom), fcc Ce, distorted δ-Pu (not its usual form, antiferromagnetic in r²SCAN, unlike the real metal) and N₂ molecules.", "Our list of phases has no other structure of this formula, so none was compared.", "A partly filled 5f shell has several states in r²SCAN, and a calculation can end in one that is up to 0.1 eV per atom above the lowest, with another gap and another ranking of the magnetic orders.", "The moments on plutonium are the spins alone, without the orbital moment, which opposes the spin and is usually as large or larger. The real moments on plutonium, and their order, may be quite different, or they may vanish.", "Plutonium has no stable isotope, so this crystal is radioactive.", "With spin–orbit coupling a gap in r²SCAN is usually too narrow, so it needn't be nearer the real one than the gap without.", "r²SCAN can choose the wrong magnetic order, or give one to a crystal that really has none."], "values": {"formation_energy_eV_per_atom": -1.343, "energy_above_hull_meV_per_atom": 9, "cohesive_energy_eV_per_atom": 5.06, "band_gap_eV": 0.52, "gap_is_direct": true, "least_direct_gap_eV": 0.52, "density_g_per_cm3": 8.06, "volume_Å3_per_atom": 16.74, "magnetic_order": "ferromagnetic", "kind_of_order_is_decided_in_this_method": true, "net_moment_μB_per_formula_unit": 8.0, "formation_energy_with_spin_orbit_eV_per_atom": -1.372, "band_gap_with_spin_orbit_eV": 0.35, "dimensions_of_bonding": 3, "is_polar": false, "nearest_neighbours_Å": {"Pu–N": 2.39, "Ce–N": 2.42, "Sr–N": 2.68}, "neighbours": {"Sr1 and Sr2": "6 N at 2.68 to 2.76 Å [SrN₆ octahedron, angles 82 to 98°]", "Ce": "6 N (4 at 2.42 and 2 at 2.46 Å), 2 Ce at 3.60 Å, 4 Pu at 3.62 Å and 6 Sr (2 at 3.62 and 4 at 3.65 Å) [CeN₆ octahedron, angles 82 to 98°]", "Pu": "6 N (4 at 2.39 and 2 at 2.41 Å), 4 Pu at 3.60 Å, 6 Sr (3 at 3.61, 2 at 3.63 and 1 at 3.64 Å) and 2 Ce at 3.62 Å [PuN₆ octahedron, angles 82 to 98°]", "N1": "2 Pu at 2.39 Å, 1 Ce at 2.46 Å and 3 Sr (1 at 2.68 and 2 at 2.75 Å)", "N2": "3 Pu (2 at 2.39 and 1 at 2.41 Å) and 3 Sr (2 at 2.73 and 1 at 2.74 Å)", "N3": "1 Pu at 2.41 Å, 2 Ce at 2.42 Å and 3 Sr (2 at 2.71 and 1 at 2.76 Å)"}, "shortest_distances_of_other_pairs_Å": {"Sr–Sr": 3.6}, "lowest_mixture_of_other_formulas": [{"formula": "SrPuN2", "space_group": "R-3m", "share_of_atoms": 0.667, "formation_energy_eV_per_atom": -1.328, "structure_is_by_analogy": true}, {"formula": "SrCeN2", "space_group": "R-3m", "share_of_atoms": 0.333, "formation_energy_eV_per_atom": -1.399, "structure_is_from": "the Materials Project"}], "energy_above_that_mixture_meV_per_atom": 9}, "structure": {"cell": {"a": 15.852, "b": 3.599, "c": 7.247, "beta": 103.63}, "sites": [["Sr", "2a", 0, 0, 0], ["Sr", "4i", 0.3323, 0, 0.6678], ["Ce", "2c", 0, 0, 0.5], ["Pu", "4i", 0.3328, 0, 0.1658], ["N", "4i", 0.1592, 0, 0.614], ["N", "4i", 0.1773, 0, 0.0545], ["N", "4i", 0.489, 0, 0.2727]], "relaxed_in": "r²SCAN", "before_relaxation": {"source": "a calculated one from the Alexandria database", "space_group": "C2/m", "cell": {"a": 15.849, "b": 3.595, "c": 7.264, "beta": 103.96}, "sites": [["Sr", "2a", 0, 0, 0], ["Sr", "4i", 0.3328, 0, 0.6679], ["Ce", "2c", 0, 0, 0.5], ["Pu", "4i", 0.3321, 0, 0.1655], ["N", "4i", 0.16, 0, 0.6188], ["N", "4i", 0.1792, 0, 0.0538], ["N", "4i", 0.487, 0, 0.27]]}}, "notes_on_the_results": {"notes": ["Through its 6 N, Sr1 shares edges with 6 Sr, 2 Ce and 4 Pu, and corners with 4 Ce and 2 Pu. Through its 6 N, Sr2 shares edges with 6 Sr, 2 Ce and 4 Pu, and corners with 1 Ce and 5 Pu. Through its 6 N, Ce shares edges with 6 Sr, 2 Ce and 4 Pu, and corners with 6 Sr. Through its 6 N, Pu shares edges with 6 Sr, 2 Ce and 4 Pu, and corners with 6 Sr.", "The band gap is direct, at the zone-boundary point k = (0.5, 0.5, 0). Both edges of the gap belong to the majority spin. r²SCAN puts the filled 5f levels of plutonium too high and the empty ones too low, so the real gap may be much wider than r²SCAN's. Here k is in the reciprocal axes of the conventional cell.", "Spin–orbit coupling changes the gap by at most a third, and on average narrows the direct gaps by under a third of the least one, so the bands are taken not to be inverted by it."]}, "run_times": {"relaxation_and_ground_state": ["The learned potential PET-OMat, first guess at the structure, which DFT may not use (12 atoms): 12 s on 4 vCPUs (AMD EPYC).", "r²SCAN single point, 5 runs (12 atoms, spin-polarised): from 89 s (60 k-points) to 2.9 min (96 k-points, light settings) on 4 vCPUs (Intel Xeon), summing to 12 min.", "r²SCAN single point, 15 runs (spin-polarised): from 15 s (24 atoms, 54 k-points, light settings) to 6.1 min (48 atoms, 40 k-points, light settings) on 16 vCPUs, summing to 25 min.", "r²SCAN relaxation (12 atoms, 96 k-points, spin-polarised, 10 steps): 4.1 min on 16 vCPUs (Intel Xeon).", "r²SCAN single point with band energies, 3 runs (12 atoms, 192 k-points, spin-polarised): from 25 s (bands at 24 k-points) to 74 s (bands at 196 k-points) on 16 vCPUs, summing to 2.8 min.", "r²SCAN single point with band energies (12 atoms, 80 k-points, bands at 14 k-points, spin-polarised): 3.0 min on 4 vCPUs (Intel Xeon).", "r²SCAN+SOC single point with band energies, 2 runs (12 atoms, 80 k-points): 2.5 min (bands at 14 k-points) and 5.4 min (with a search for the band edges over many further k-points) on 16 vCPUs (Intel Xeon).", "Together these used 12 vCPU-hours."]}}